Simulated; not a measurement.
{"formula": "Sc3Ga2Ge3", "space_group": "I4cm", "property": "optical response and colour of a metal", "method": {"name": "r²SCAN", "program": "dft", "known_error": "In our tests on 21 metals, its reflectance near 633 nm missed the measured one by 4 percentage points in the median, but by 19 to 28 in copper, TiN and AuAl₂, and in an earlier test by 38 in VN."}, "notes": ["The spectrum is that of independent particles, without local fields or spin–orbit coupling. The free electrons' damping isn't calculated, but taken as 0.1 eV. The transitions between bands are smeared by 0.1 eV, and their lifetimes, which would smooth peaks and dips, are left out.", "A reflectance is a flat surface's at normal incidence, and the colour is that of its mirror reflection in daylight. They and ε are means over polarisations. The film is free-standing and has that mean ε, and the sunlight is AM1.5G. The sphere is far smaller than the wavelength, and a value for a range is a mean over photon energy.", "The lowest plasmon is taken as the first energy at which ε₁ rises through zero with an ε₂ under 2, or under 5 if that zero is sharp. The strongest peak of energy loss can lie far higher. Over 8 eV ε₁ often grazes zero, so the plasmon can be many eV wide, and another zero could have counted. Its energy hasn't been tested against measurement."], "structure": {"cell": {"a": 7.483, "c": 10.403}, "sites": [["Sc", "4a", 0, 0, 0], ["Sc", "8c", 0.1594, 0.6594, 0.2344], ["Ga", "8c", 0.1404, 0.6404, 0.918], ["Ge", "4a", 0, 0, 0.2509], ["Ge", "8c", 0.1499, 0.6499, 0.5511]], "relaxed_in": "r²SCAN", "starting_structure": "a calculated one, made by putting other elements into a structure from the Materials Project or the Crystallography Open Database and relaxing it with the learned potential PET-OMat"}, "values": {"unscreened_plasma_energy_of_free_electrons_eV": 3.17, "least_unscreened_plasma_energy_over_polarisations_eV": 2.8, "polarisation_of_plasmon_and_onset": "along c", "lowest_plasmon_eV": 15.86, "interband_onset_eV": null, "reflectance_percent": {"450 nm": 56, "550 nm": 58, "633 nm": 58, "650 nm": 58}, "permittivity_at_633_nm": {"ε1": 1.5, "ε2": 27}, "interband_ε2": {"0.5 eV": 47, "0.75 eV": 53, "1 eV": 47, "1.25 eV": 40, "1.5 eV": 31, "2 eV": 27, "3 eV": 19, "5 eV": 9.6}, "colour_CIELAB": {"L*": 81, "a*": 0, "b*": 2, "C*": 2}, "sunlight_absorbed_by_an_opaque_piece_percent": 40, "daylight_through_a_10_nm_film_percent": 18, "width_of_hyperbolic_range_eV": 0.0, "absorption_of_a_small_sphere_in_water_um2_per_um3": {"400 to 700 nm": 12, "700 to 1350 nm": 4.0}, "mean_interband_ε2_from_800_to_2500_nm": 44}, "ground_state": {"method": "r²SCAN", "program": "dft", "energy_above_hull_meV_per_atom": 35, "magnetic_order": "none"}, "notes_on_the_results": {"notes": ["The free electrons' plasma energy is 3.17 eV (2.8 across c and 3.8 along c). The plasmon is given for light polarised along c, where the crystal conducts best. That polarisation's ε₁ first rises through zero at 0.56 eV, but with an ε₂ of 34 that is too damped to count as a plasmon. The lowest zero that is sharp, or has little loss, is the plasmon at 15.86 eV.", "For light polarised along c, the ε₂ of the transitions between bands is already over 1 at 0.3 eV, the lowest energy that is looked at, so no onset is given. A clear window, in which it stays under 1 just above the plasmon, is looked for only where the plasmon lies under 5 eV.", "The absorption of a small sphere of it in water has no strong, clear peak between 0.5 and 5 eV, but rises to 56 μm² per μm³ by 5 eV. The sphere's plasmon needs ε₁ near −3.5 and a small ε₂.", "From 1.30 eV to 1.52 eV, ε₁ is negative for one polarisation and positive for another, and that is the widest of several such stretches. But to count as hyperbolic it has to be larger in size than ε₂ in both, and no such range is 0.05 eV wide. Within that stretch it comes nearest at 1.36 eV, where ε is −2.5 + 36i across c and 2.6 + 32i along c."]}, "run_times": {"this_property": ["r²SCAN single point with independent-particle optics (16 atoms, 192 k-points, 48-point k-mesh for the optics, 217 bands, k·p interpolation between the k-points): 4.0 min on 4 vCPUs (Intel Xeon)."]}}